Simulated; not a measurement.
{"material": "amorphous Ta₅₄Mg₃₇Hf₉ oxide", "nominal_atomic_percent": {"Hf": 3.1, "Mg": 12.76, "O": 65.52, "Ta": 18.62}, "how_its_cells_were_made": "The learned potential PET-MAD-S 1.6 cooled 6 melts of about 97 atoms (starting temperature 4200 to 4400 K) at 92 to 97 K/ps, with its pressure corrected to DFT's, to 45% of their starting temperature, and then to 300 K in a few ps. VASP, in r²SCAN+rVV10 without spin, then relaxed each glass's atoms and volume at 0 K. Springs kept the hot anions from pairing. So fast a quench leaves more disorder than a real glass has, and the composition may really crystallise or unmix.", "cell": "Number 5 of 6. One cell's values scatter about the glass's.", "atoms_in_the_cell": {"Hf": 3, "Mg": 12, "O": 63, "Ta": 18}, "structure": {"method": "A learned potential's quench, last relaxed in r²SCAN+rVV10 by our DFT code.", "cubic_cell_side_angstrom": 10.627, "positions_angstrom": {"Hf": [[4.91, 4.05, 0.79], [8.59, 9.35, 2.05], [8.4, 0.19, 5.28]], "Mg": [[0.64, 5.75, 5.93], [8.11, 4.66, 1.84], [4.04, 8.01, 8.68], [0.45, 2.99, 8.7], [8.76, 1.81, 1.15], [0.25, 8.9, 5.02], [3.08, 4.33, 3.34], [8.54, 3.25, 6.16], [5.58, 9.99, 3.13], [1.08, 8.34, 7.94], [10.0, 7.35, 0.08], [0.21, 1.2, 3.83]], "O": [[3.72, 7.6, 0.03], [6.76, 3.18, 5.22], [9.81, 9.64, 6.51], [2.03, 0.68, 2.88], [10.26, 8.96, 9.44], [10.43, 6.98, 7.33], [8.21, 7.73, 5.56], [1.12, 4.13, 6.95], [7.44, 2.01, 10.13], [7.99, 7.83, 0.53], [5.73, 6.84, 8.95], [10.33, 2.46, 2.41], [7.04, 8.55, 3.28], [9.42, 1.79, 5.16], [5.05, 1.93, 0.87], [4.02, 9.58, 7.61], [6.75, 0.6, 4.21], [4.07, 9.81, 1.77], [10.04, 7.98, 2.01], [7.95, 8.25, 8.07], [1.82, 8.13, 6.04], [6.73, 4.64, 0.4], [2.58, 5.65, 4.94], [3.55, 5.39, 1.32], [9.14, 3.25, 8.12], [5.0, 3.81, 2.88], [0.02, 6.92, 4.42], [5.01, 1.14, 9.02], [6.91, 10.62, 1.52], [2.16, 2.13, 8.07], [4.12, 4.78, 9.5], [2.44, 2.71, 4.66], [7.71, 10.1, 9.66], [10.15, 0.85, 8.74], [9.68, 0.04, 0.9], [1.3, 0.05, 5.15], [7.57, 5.71, 3.35], [2.81, 0.72, 10.43], [4.16, 6.86, 6.88], [6.62, 5.94, 6.4], [9.95, 5.44, 1.56], [2.27, 6.94, 8.75], [5.48, 9.33, 10.01], [9.55, 10.04, 3.73], [7.58, 2.79, 2.46], [1.44, 9.49, 0.88], [2.29, 7.62, 3.1], [9.22, 5.07, 6.03], [1.75, 10.07, 8.7], [1.19, 4.51, 10.12], [7.76, 0.48, 7.16], [2.57, 2.96, 1.53], [6.44, 3.96, 8.31], [0.63, 2.03, 10.62], [8.42, 5.78, 8.94], [3.63, 1.25, 6.38], [3.88, 9.43, 4.59], [1.36, 6.91, 0.78], [4.17, 4.16, 6.74], [9.26, 3.6, 0.29], [5.0, 6.99, 4.26], [4.46, 1.24, 3.36], [1.26, 4.75, 2.75]], "Ta": [[0.47, 3.68, 1.25], [8.01, 3.92, 9.43], [9.01, 10.1, 8.16], [6.92, 8.18, 9.67], [3.29, 1.24, 1.57], [3.33, 7.34, 5.26], [2.83, 8.43, 1.42], [0.63, 0.14, 10.24], [3.03, 0.46, 4.69], [0.54, 6.57, 2.7], [5.34, 5.36, 7.66], [2.62, 3.15, 6.48], [2.6, 5.82, 10.21], [6.88, 6.98, 4.39], [6.24, 0.6, 10.39], [6.22, 2.46, 3.67], [3.37, 0.5, 8.3], [8.68, 6.52, 7.05]]}}, "density": {"method": "The volume that VASP's r²SCAN+rVV10 gave after the learned potential's quench.", "known_error": "It was 4% from the measured density (root mean square) in 45 oxide glasses and dense films.", "g_per_cm3": 7.05}, "thermal_conductivity": {"method": "Calculated by the harmonic theory of Allen and Feldman, in r²SCAN+rVV10 without spin, by our plane-wave PAW DFT code. That relaxed the cell's atoms again at its volume, to 0.003 eV/Å, and found its force constants by perturbation theory, at 500 eV and Γ. They were interpolated to 4×4×4 wavevectors, with the long-ranged forces of the Born charges. A mode's diffusivity sums its couplings to the others by the heat flux, and we gave that sum's delta function a Gaussian's standard deviation of 1.2 meV, which is four spacings of the lower half of the modes. The modes have Bose–Einstein statistics, and the structure is frozen at every temperature. Anharmonicity, the long free paths of sound waves, any electrons' heat and a film's interfaces are left out.", "known_error": "It usually reads low, and it failed its check on films. For about 55 bulk oxide glasses at room temperature, it gave a median 0.8 of the measured value, and 0.65 to 1.1 for eight in ten. About a quarter of those were measured as diffusivities, which we multiplied by our own heat capacities. For 19 oxide and nitride films the median was 0.8 too, but that range was 0.5 to 1.6, and it predicted the changes between one laboratory's films no better than assuming none. In–Zn and In–Ga–Zn oxides read 0.45 to 0.75, and no oxide of Hf or Zr could be checked. Other temperatures are nearly unchecked, and the cold values can be much lower still, as Si₃N₄'s was at 100 K.", "at_300_k_w_per_m_k": 0.769, "along_x_y_and_z_at_300_k_w_per_m_k": [0.783, 0.789, 0.736], "by_temperature_w_per_m_k": {"100 K": 0.364, "150 K": 0.517, "200 K": 0.629, "250 K": 0.711, "300 K": 0.769, "400 K": 0.844, "500 K": 0.886, "600 K": 0.912}}, "dielectric_response": {"method": "Perturbation theory in r²SCAN+rVV10 by our DFT code, on a shifted 2×2×2 mesh, with the ions' part from the harmonic modes at Γ. One soft mode can dominate that part in a cell.", "known_error": "These weren't themselves checked against measurements. In 356 oxide cells both constants were a median 2% above those of a method in VASP, whose static constant erred by about 25% against measured oxides. That one was 1.6 to 1.8 times too high for five of nine films with much La or Zr, and only 0.4 to 0.6 of the four highest measured constants, those of Nb₂O₅, SrTa₂O₆, LaLuO₃ and a bismuth borate.", "electronic_dielectric_constant": 3.96, "static_dielectric_constant": 18.4, "mean_born_charges_e": {"Hf": 4.93, "Mg": 2.3, "O": -2.29, "Ta": 5.67}}, "run_times": ["r²SCAN+rVV10 relaxation, perturbation theory with a field and Allen–Feldman sums in our DFT code (96 atoms): 501 s on 16 vCPUs (AMD EPYC)."]}